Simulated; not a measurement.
{"material": "Na₀.₅Ag₀.₅NbO₃/SrSn₀.₇₅Ti₀.₂₅O₃ on SrSn₀.₇₅Ti₀.₂₅O₃(001)", "family": "junctions of perovskite oxides", "design": {"substrate": "SrSn0.75Ti0.25O3", "face": "001", "first": "Na0.5Ag0.5NbO3", "second": "SrSn0.75Ti0.25O3"}, "junction": "Na₀.₅Ag₀.₅NbO₃/SrSn₀.₇₅Ti₀.₂₅O₃ on SrSn₀.₇₅Ti₀.₂₅O₃(001)", "structure": "perovskite", "substrate": "SrSn₀.₇₅Ti₀.₂₅O₃", "face": "(001)", "method": {"program": "dft", "version": "0.2.0 for most permittivities and relaxations of superlattices", "settings": "PAW at 520 eV. Each layer is relaxed in r²SCAN as a strained bulk crystal. Its band edges are those of a dielectric-dependent hybrid, which is PBE0 with its share of exact exchange set once to the inverse of the layer's electronic permittivity in r²SCAN. r²SCAN adds the shifts from a finer k-mesh and from spin–orbit coupling. The potentials at the atoms of an r²SCAN superlattice line up the two layers, whose middles are held while the interfaces relax, and the barriers are the mean of its two interfaces'."}, "check_against_measurements": {"summary": "The barrier for holes was compared with five measured junctions (Schafranek et al., 2011; Treske et al., 2015; Baniecki et al., 2017; Kim et al., 2019; Hoffmann et al., 2026), which are too few for a verdict. Two of the five are photoemission values that their authors think 0.3 and 0.4 eV too small, and two more junctions were left out since laboratories disagree. Its mean error was 0.58 eV in a value, more than the measured values' mean size of 0.34 eV, and 0.43 eV in a change between two junctions, which beats predicting no change (0.73 eV) only through one of the five. Two barriers calculated as 1.1 eV were measured as 0.16 and 0.30 eV, and one calculated as −0.54 eV as 0.15 eV. HSE06, which hadn't been chosen beforehand, did better on the same five, with 0.37 eV in a value and 0.16 eV in a change. The barrier for electrons did worse than predicting no change, with a mean error of 1.2 eV on six junctions, whose values were derived from valence offsets and gaps, or from tunnelling fits that their authors call underestimates (Kim et al., 2017 and 2019; Cho et al., 2021). Alloys and the gaps are unchecked.", "properties": {"barrier for holes": {"bar": "missed, with too few cases, an error in a change of 0.43 eV, against a bar of 0.35 and 0.73 for predicting no change, and an error in a value of 0.58 eV, against a bar of 0.17", "least_change_taken_as_resolved": "0.75 eV"}}, "failed": {"barrier for electrons": "an error in a change of 0.83 eV, against a bar of 0.13 and 0.27 for predicting no change"}}, "warnings": "An alloy is one small ordered cell, the interfaces are undoped, and the atoms don't vibrate. Whether a layer could be grown, or would relax its strain, separate or take another structure, is untested. Each bulk layer keeps a centre of inversion, so a ferroelectric is calculated unpolarised. The superlattice's free planes can polarise. In five junctions with a titanate, barring their moves in the plane changed the r²SCAN line-up by up to 0.05 eV. Relaxed in the DFT code's r²SCAN, eleven alloys' lattice constants lay from 0.1% below to 0.8% above the interpolated ones, so an alloy's strains can be out by that much. Two B cations in equal amounts are in rock-salt order, whose gap may be far from a random alloy's. The layers share an AO plane at one interface and a BO₂ plane at the other, and the barriers are the mean of the two. Those planes leave no charge even where the cations' valences differ, so any electron gas is left out.", "definitions": "The barrier for electrons is the second layer's conduction edge less the first's, and that for holes is the first's valence edge less the second's. Of the four methods, the last is the result, and the only one that the check against measurements speaks of. The substrate only sets the lattice in the plane. Strain is positive under tension, against a lattice that in an alloy is interpolated linearly between calculated ones.", "barriers_from_the_first_layer_into_the_second_eV": {"r²SCAN": {"electrons": 1.533, "holes": 0.387}, "HSE06": {"electrons": 1.519, "holes": 0.454}, "dielectric-dependent hybrid": {"electrons": 1.694, "holes": 0.91}, "that hybrid with spin–orbit coupling": {"electrons": 1.697, "holes": 0.93}}, "calculated_alignment": "straddling (type I)", "layers": [{"material": "Na₀.₅Ag₀.₅NbO₃", "is_an_ordered_model_of_an_alloy": true, "strains_along_the_cell_vectors_in_the_plane_percent": [2.72, 2.72], "principal_strains_in_the_plane_percent": [2.72, 2.72], "strain_along_the_growth_percent": -0.92, "mean_bonds_A": {"Nb–O": 2.006}, "mean_B_O_B_angles_degrees": {"in the plane": 165.2, "across the plane": 157.6}, "electronic_permittivity_r2scan": 6.31, "share_of_exact_exchange": 0.158, "orbitals_of_the_edges_r2scan": {"valence": {"O 2p": 0.713, "Ag 4d": 0.285}, "conduction": {"Nb 4d": 0.999}}, "gap_eV": {"r²SCAN": 1.652, "HSE06": 2.578, "dielectric-dependent hybrid": 2.553, "that hybrid with spin–orbit coupling": 2.533}, "structure_before_relaxing_A": {"symbols": ["O", "O", "O", "O", "O", "O", "O", "O", "O", "O", "O", "O", "Nb", "Nb", "Nb", "Nb", "Na", "Ag", "Na", "Ag"], "cell": [[5.673, 0.0, 0.0], [0.0, 5.673, 0.0], [0.0, 0.0, 7.686418]], "positions": [[1.276425, 1.560075, -0.192153], [4.112925, 1.276425, 0.192153], [1.560075, 4.396575, -0.192153], [4.396575, 4.112925, 0.192153], [0.283661, 0.0, 1.921604], [2.552839, 2.8365, 1.921604], [1.276425, 1.560075, 4.035362], [4.112925, 1.276425, 3.651056], [1.560075, 4.396575, 4.035362], [4.396575, 4.112925, 3.651056], [-0.283661, 0.0, 5.764813], [3.120161, 2.8365, 5.764813], [0.0, 0.0, 0.0], [2.8365, 2.8365, 0.0], [0.0, 0.0, 3.843209], [2.8365, 2.8365, 3.843209], [2.8365, 0.0, 1.921604], [0.0, 2.8365, 1.921604], [2.8365, 0.0, 5.764813], [0.0, 2.8365, 5.764813]]}, "structure_after_relaxing_A": {"symbols": ["O", "O", "O", "O", "O", "O", "O", "O", "O", "O", "O", "O", "Nb", "Nb", "Nb", "Nb", "Na", "Ag", "Na", "Ag"], "cell": [[5.673, 0.0, 0.0], [0.0, 5.673, 0.0], [0.0, 0.0, 7.738996]], "positions": [[1.430778, 1.407331, 7.477549], [4.231385, 1.396707, 0.256383], [1.441615, 4.276293, 7.482613], [4.242222, 4.265669, 0.261447], [0.376317, 0.005474, 1.934749], [2.447774, 2.8346, 1.934749], [1.430778, 1.407331, 4.130945], [4.231385, 1.396707, 3.613115], [1.441615, 4.276293, 4.125881], [4.242222, 4.265669, 3.608051], [5.296683, -0.005474, 5.804247], [3.225226, 2.8384, 5.804247], [-0.0, -0.0, -0.0], [2.8365, 2.8365, -0.0], [-0.0, -0.0, 3.869498], [2.8365, 2.8365, 3.869498], [2.871287, -0.003991, 1.934749], [-0.034725, 2.834407, 1.934749], [2.801713, 0.003991, 5.804247], [0.034725, 2.838593, 5.804247]]}}, {"material": "SrSn₀.₇₅Ti₀.₂₅O₃", "is_an_ordered_model_of_an_alloy": true, "strains_along_the_cell_vectors_in_the_plane_percent": [0.0, 0.0], "principal_strains_in_the_plane_percent": [0.0, 0.0], "strain_along_the_growth_percent": 0.07, "mean_bonds_A": {"Sn–O": 2.052, "Ti–O": 1.974}, "mean_B_O_B_angles_degrees": {"in the plane": 161.7, "across the plane": 162.0}, "electronic_permittivity_r2scan": 4.24, "share_of_exact_exchange": 0.236, "orbitals_of_the_edges_r2scan": {"valence": {"O 2p": 0.994}, "conduction": {"O 2s": 0.178, "O 2p": 0.18, "Sn 5s": 0.344, "Ti 4s": 0.014, "Ti 3d": 0.201, "Sr 4s": 0.006, "Sr 5s": 0.074}}, "gap_eV": {"r²SCAN": 3.573, "HSE06": 4.551, "dielectric-dependent hybrid": 5.157, "that hybrid with spin–orbit coupling": 5.16}, "structure_before_relaxing_A": {"symbols": ["O", "O", "O", "O", "O", "O", "O", "O", "O", "O", "O", "O", "Sn", "Sn", "Sn", "Ti", "Sr", "Sr", "Sr", "Sr"], "cell": [[5.673, 0.0, 0.0], [0.0, 5.673, 0.0], [0.0, 0.0, 8.023]], "positions": [[1.276425, 1.560075, -0.200571], [4.112925, 1.276425, 0.200571], [1.560075, 4.396575, -0.200571], [4.396575, 4.112925, 0.200571], [0.283656, 0.0, 2.00575], [2.552844, 2.8365, 2.00575], [1.276425, 1.560075, 4.212071], [4.112925, 1.276425, 3.810929], [1.560075, 4.396575, 4.212071], [4.396575, 4.112925, 3.810929], [-0.283656, 0.0, 6.01725], [3.120156, 2.8365, 6.01725], [0.0, 0.0, 0.0], [2.8365, 2.8365, 0.0], [0.0, 0.0, 4.0115], [2.8365, 2.8365, 4.0115], [2.8365, 0.0, 2.00575], [0.0, 2.8365, 2.00575], [2.8365, 0.0, 6.01725], [0.0, 2.8365, 6.01725]]}, "structure_after_relaxing_A": {"symbols": ["O", "O", "O", "O", "O", "O", "O", "O", "O", "O", "O", "O", "Sn", "Sn", "Sn", "Ti", "Sr", "Sr", "Sr", "Sr"], "cell": [[5.673, 0.0, 0.0], [0.0, 5.673, 0.0], [0.005775, -0.037057, 8.0289]], "positions": [[1.192983, 1.612816, 7.779162], [4.022588, 1.187506, 0.23332], [1.656188, 4.448437, 7.79558], [4.485792, 4.023127, 0.249738], [0.336504, 0.047063, 2.013648], [2.544566, 2.859009, 2.063473], [1.381059, 1.503871, 4.23437], [4.153185, 1.359625, 3.802126], [1.52559, 4.276318, 4.226774], [4.297717, 4.132071, 3.794529], [5.342272, -0.08412, 6.015252], [3.13421, 2.776934, 5.965427], [-0.0, -0.0, -0.0], [2.8365, 2.8365, -0.0], [0.002888, -0.018529, 4.01445], [2.839388, 2.817971, 4.01445], [2.859737, -0.113715, 2.058189], [-0.00646, 2.731775, 2.06118], [2.819038, 0.076658, 5.970711], [0.012235, 2.904167, 5.96772]]}}], "superlattice": {"thicknesses_A": {"Na₀.₅Ag₀.₅NbO₃": 21.3, "SrSn₀.₇₅Ti₀.₂₅O₃": 26.1}, "atoms_held": [1, 3, 6, 8, 11, 14, 17, 20, 23, 26, 29, 31, 34, 36, 39, 42, 45, 48, 51, 53, 56, 59, 63, 66, 70, 73, 76, 79, 82, 85, 89, 92, 95, 98, 102, 105, 108, 111, 115, 118], "structure_before_relaxing_A": {"symbols": ["O", "O", "O", "O", "O", "O", "O", "O", "O", "O", "O", "O", "O", "O", "O", "O", "O", "O", "O", "O", "O", "O", "O", "O", "O", "O", "O", "O", "O", "O", "O", "O", "O", "Nb", "Nb", "Nb", "Nb", "Nb", "Nb", "Nb", "Nb", "Nb", "Nb", "Nb", "Na", "Na", "Na", "Ag", "Ag", "Ag", "Na", "Na", "Ag", "Ag", "Ag", "O", "O", "O", "O", "O", "O", "O", "O", "O", "O", "O", "O", "O", "O", "O", "O", "O", "O", "O", "O", "O", "O", "O", "O", "O", "O", "O", "O", "O", "O", "O", "O", "O", "O", "O", "O", "O", "O", "O", "Sn", "Sn", "Sn", "Sn", "Sn", "Sn", "Sn", "Sn", "Sn", "Sn", "Ti", "Ti", "Ti", "Sr", "Sr", "Sr", "Sr", "Sr", "Sr", "Sr", "Sr", "Sr", "Sr", "Sr", "Sr", "Sr"], "cell": [[5.673, 0.0, 0.0], [0.0, 5.673, 0.0], [0.018769, -0.120435, 47.376164]], "positions": [[1.449547, 1.286896, 47.114717], [1.430778, 1.407331, 7.477549], [1.430778, 1.407331, 15.216545], [4.231385, 1.396707, 7.995379], [4.231385, 1.396707, 15.734375], [1.460384, 4.155858, 47.119781], [1.441615, 4.276293, 7.482613], [1.441615, 4.276293, 15.221609], [4.242222, 4.265669, 8.000443], [4.242222, 4.265669, 15.739439], [0.376317, 0.005474, 1.934749], [0.376317, 0.005474, 9.673745], [0.376317, 0.005474, 17.412741], [2.447774, 2.8346, 1.934749], [2.447774, 2.8346, 9.673745], [2.447774, 2.8346, 17.412741], [1.430778, 1.407331, 4.130945], [1.430778, 1.407331, 11.869941], [1.430778, 1.407331, 19.608937], [4.231385, 1.396707, 3.613115], [4.231385, 1.396707, 11.352111], [4.231385, 1.396707, 19.091107], [1.441615, 4.276293, 4.125881], [1.441615, 4.276293, 11.864877], [1.441615, 4.276293, 19.603873], [4.242222, 4.265669, 3.608051], [4.242222, 4.265669, 11.347047], [4.242222, 4.265669, 19.086043], [5.296683, -0.005474, 5.804247], [5.296683, -0.005474, 13.543243], [3.225226, 2.8384, 5.804247], [3.225226, 2.8384, 13.543243], [3.225226, 2.8384, 21.282239], [-0.0, -0.0, 0.0], [5.673, -0.0, 7.738996], [5.673, -0.0, 15.477992], [2.8365, 2.8365, 7.738996], [2.8365, 2.8365, 15.477992], [5.673, -0.0, 3.869498], [5.673, -0.0, 11.608494], [5.673, -0.0, 19.34749], [2.8365, 2.8365, 3.869498], [2.8365, 2.8365, 11.608494], [2.8365, 2.8365, 19.34749], [2.871287, -0.003991, 1.934749], [2.871287, -0.003991, 9.673745], [2.871287, -0.003991, 17.412741], [5.638275, 2.834407, 1.934749], [5.638275, 2.834407, 9.673745], [5.638275, 2.834407, 17.412741], [2.801713, 0.003991, 5.804247], [2.801713, 0.003991, 13.543243], [0.034725, 2.838593, 5.804247], [0.034725, 2.838593, 13.543243], [0.034725, 2.838593, 21.282239], [1.188652, 1.640609, 23.039726], [1.194426, 1.603552, 31.068626], [1.200202, 1.566495, 39.097526], [4.024032, 1.178242, 23.522784], [4.029806, 1.141185, 31.551684], [4.035582, 1.104128, 39.580584], [4.022588, 1.187506, 0.23332], [1.651857, 4.47623, 23.056144], [1.657632, 4.439173, 31.085044], [1.663407, 4.402116, 39.113944], [4.487236, 4.013863, 23.539202], [4.49301, 3.976806, 31.568102], [4.498785, 3.939749, 39.597002], [4.485792, 4.023127, 0.249738], [0.337948, 0.037799, 25.303112], [0.343723, 0.000742, 33.332012], [0.349498, -0.036315, 41.360912], [2.54601, 2.849745, 25.352937], [2.551784, 2.812688, 33.381837], [2.55756, 2.775631, 41.410737], [1.382503, 1.494607, 27.523834], [1.388278, 1.45755, 35.552734], [1.394053, 1.420493, 43.581634], [4.154628, 1.350361, 27.09159], [4.160404, 1.313304, 35.12049], [4.166178, 1.276247, 43.14939], [1.527034, 4.267054, 27.516238], [1.532808, 4.229997, 35.545138], [1.538583, 4.19294, 43.574038], [4.29916, 4.122807, 27.083993], [4.304936, 4.08575, 35.112893], [4.31071, 4.048693, 43.141793], [5.33794, 5.616673, 21.275816], [5.343716, 5.579616, 29.304716], [5.34949, 5.542559, 37.333616], [5.355266, 5.505502, 45.362516], [3.135654, 2.76767, 29.254891], [3.141429, 2.730613, 37.283791], [3.147204, 2.693556, 45.312691], [5.674444, -0.009264, 23.289464], [5.680218, -0.046321, 31.318364], [5.685994, -0.083378, 39.347264], [2.837943, 2.827236, 23.289464], [2.843718, 2.790179, 31.318364], [2.849494, 2.753122, 39.347264], [2.8365, 2.8365, 0.0], [5.677332, -0.027793, 27.303914], [5.683106, -0.06485, 35.332814], [5.688882, -0.101907, 43.361714], [2.840832, 2.808707, 27.303914], [2.846606, 2.77165, 35.332814], [2.852382, 2.734593, 43.361714], [2.861181, 5.550021, 25.347653], [2.866956, 5.512964, 33.376553], [2.87273, 5.475907, 41.405453], [5.667984, 2.722511, 25.350644], [5.673759, 2.685454, 33.379544], [5.679534, 2.648397, 41.408444], [2.814706, 0.104451, 21.231275], [2.820481, 0.067394, 29.260175], [2.826256, 0.030337, 37.289075], [2.832032, -0.00672, 45.317975], [0.013679, 2.894903, 29.257184], [0.019454, 2.857846, 37.286084], [0.025229, 2.820789, 45.314984]]}, "structure_after_relaxing_A": {"symbols": ["O", "O", "O", "O", "O", "O", "O", "O", "O", "O", "O", "O", "O", "O", "O", "O", "O", "O", "O", "O", "O", "O", "O", "O", "O", "O", "O", "O", "O", "O", "O", "O", "O", "Nb", "Nb", "Nb", "Nb", "Nb", "Nb", "Nb", "Nb", "Nb", "Nb", "Nb", "Na", "Na", "Na", "Ag", "Ag", "Ag", "Na", "Na", "Ag", "Ag", "Ag", "O", "O", "O", "O", "O", "O", "O", "O", "O", "O", "O", "O", "O", "O", "O", "O", "O", "O", "O", "O", "O", "O", "O", "O", "O", "O", "O", "O", "O", "O", "O", "O", "O", "O", "O", "O", "O", "O", "O", "Sn", "Sn", "Sn", "Sn", "Sn", "Sn", "Sn", "Sn", "Sn", "Sn", "Ti", "Ti", "Ti", "Sr", "Sr", "Sr", "Sr", "Sr", "Sr", "Sr", "Sr", "Sr", "Sr", "Sr", "Sr", "Sr"], "cell": [[5.673, 0.0, 0.0], [0.0, 5.673, 0.0], [0.018769, -0.120435, 47.376164]], "positions": [[1.307736, 1.328266, 47.038779], [1.430778, 1.407331, 7.477549], [1.575157, 1.237134, 15.213287], [4.231385, 1.396707, 7.995379], [4.42408, 1.569797, 15.73769], [1.517683, 4.239059, 47.026316], [1.441615, 4.276293, 7.482613], [1.300315, 4.119629, 15.196077], [4.242222, 4.265669, 8.000443], [4.034653, 4.443181, 15.72222], [0.389295, -0.027366, 1.93311], [0.376317, 0.005474, 9.673745], [0.358954, -0.081338, 17.386897], [2.450477, 2.830448, 1.969718], [2.447774, 2.8346, 9.673745], [2.478663, 2.699231, 17.385664], [1.574143, 1.264196, 4.12952], [1.430778, 1.407331, 11.869941], [1.298961, 1.469777, 19.591853], [4.377435, 1.531448, 3.589536], [4.231385, 1.396707, 11.352111], [4.099945, 1.186881, 19.150196], [1.301715, 4.14222, 4.171518], [1.441615, 4.276293, 11.864877], [1.630244, 4.382269, 19.50971], [4.112562, 4.426532, 3.619125], [4.242222, 4.265669, 11.347047], [4.371169, 4.087442, 19.01344], [5.296978, 0.035461, 5.808021], [5.296683, -0.005474, 13.543243], [3.228803, 2.863561, 5.802669], [3.225226, 2.8384, 13.543243], [3.191606, 2.815149, 21.235004], [-0.000828, -0.017787, 0.038351], [5.673, 0.0, 7.738996], [5.702746, 0.218589, 15.46267], [2.8365, 2.8365, 7.738996], [2.828252, 3.051844, 15.471113], [5.462627, 0.017165, 3.852691], [5.673, 0.0, 11.608494], [5.661425, 0.146533, 19.318097], [2.605387, 2.809336, 3.894546], [2.8365, 2.8365, 11.608494], [2.877569, 3.000958, 19.317613], [2.767219, 0.030688, 1.97937], [2.871287, -0.003991, 9.673745], [2.816438, 0.255874, 17.31947], [5.604238, 2.852061, 1.93175], [5.638275, 2.834407, 9.673745], [5.703063, 2.945792, 17.370721], [2.733459, -0.066855, 5.831965], [2.801713, 0.003991, 13.543243], [-0.041611, 2.838728, 5.861309], [0.034725, 2.838593, 13.543243], [0.011318, 2.919263, 21.403285], [1.213276, 1.613225, 22.957063], [1.194426, 1.603552, 31.068626], [1.19652, 1.562271, 39.105105], [4.026731, 1.165826, 23.479049], [4.029806, 1.141185, 31.551684], [4.032788, 1.093523, 39.585805], [4.132795, 1.19711, 0.155732], [1.701664, 4.508385, 23.159451], [1.657632, 4.439173, 31.085044], [1.665891, 4.397442, 39.118062], [4.436136, 4.06548, 23.66218], [4.49301, 3.976806, 31.568102], [4.500197, 3.928719, 39.601265], [4.433742, 4.096258, 0.147086], [0.339949, 0.103156, 25.29829], [0.343723, 0.000742, 33.332012], [0.346538, -0.057944, 41.368172], [2.541415, 2.769408, 25.359965], [2.551784, 2.812688, 33.381837], [2.559514, 2.760384, 41.416705], [1.39372, 1.481901, 27.555309], [1.388278, 1.45755, 35.552734], [1.404938, 1.384529, 43.586969], [4.167855, 1.354353, 27.120375], [4.160404, 1.313304, 35.12049], [4.172398, 1.257957, 43.151489], [1.525379, 4.255062, 27.489091], [1.532808, 4.229997, 35.545138], [1.525357, 4.155422, 43.585923], [4.298023, 4.122604, 27.07128], [4.304936, 4.08575, 35.112893], [4.301866, 4.033798, 43.15865], [5.374305, 5.444524, 21.21753], [5.349198, 5.56015, 29.303928], [5.34949, 5.542559, 37.333616], [5.373268, 5.507482, 45.386851], [3.136672, 2.781723, 29.258407], [3.141429, 2.730613, 37.283791], [3.159527, 2.664906, 45.313999], [5.678618, -0.034393, 23.275592], [5.680218, -0.046321, 31.318364], [5.685275, -0.091668, 39.350482], [2.845581, 2.831004, 23.310007], [2.843718, 2.790179, 31.318364], [2.84953, 2.745294, 39.347606], [2.824458, 2.816378, -0.018836], [5.683659, -0.031629, 27.299677], [5.683106, -0.06485, 35.332814], [5.687989, -0.127406, 43.37287], [2.844681, 2.794723, 27.309283], [2.846606, 2.77165, 35.332814], [2.851858, 2.705143, 43.362783], [2.872837, 5.555246, 25.354018], [2.866956, 5.512964, 33.376553], [2.871542, 5.461422, 41.409781], [5.673893, 2.715698, 25.355826], [5.673759, 2.685454, 33.379544], [5.677958, 2.634364, 41.414935], [2.818086, 0.158642, 21.346064], [2.82528, 0.054427, 29.258331], [2.826256, 0.030337, 37.289075], [2.83817, -0.064048, 45.325129], [0.013993, 2.891141, 29.25439], [0.019454, 2.857846, 37.286084], [0.030162, 2.774952, 45.33442]]}}, "run_times": ["r²SCAN relaxation of a strained layer in the DFT code, 4 runs (20 atoms): 40 to 79 s each on 16 vCPUs (AMD EPYC, Intel Xeon).", "r²SCAN bands and permittivity of a strained layer in the DFT code, 2 runs (20 atoms): 72 to 159 s each on 16 vCPUs (AMD EPYC, Intel Xeon).", "r²SCAN, HSE06, dielectric-dependent hybrid and spin–orbit levels of a strained layer in the DFT code, 2 runs (20 atoms): 258 to 266 s each on 16 vCPUs (Intel Xeon).", "r²SCAN relaxation of the superlattice (120 atoms): 228 s on 16 vCPUs (AMD EPYC)."]}